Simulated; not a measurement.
{"formula": "CoP3O9", "space_group": "P-1", "property": "Bader charges", "method": {"name": "r²SCAN+U (U = 2.3 eV on Co), with Bader's analysis of the density", "program": "our DFT code", "known_error": "In our tests on over 100 crystals, our DFT code's and VASP's mean charges of an element differed by 0.01 e in the median, and by about 0.3 e at most, in perchlorates, where our DFT code's match a calculation with all the electrons."}, "notes": ["Sites are numbered by element in the order of the structure's list, and are given only where an element's atoms differ by 0.05 e or more.", "A Bader charge is not an oxidation state: in a salt it's usually smaller, and in an alloy it also counts how the atoms share the space.", "Our own script averages the atoms' charges, and gives any maximum of the density on a bond between two like atoms of a non-metal or metalloid to those atoms.", "The remaining notes are on the crystal's structure and ground state.", "In our tests on oxides, the gap in r²SCAN with a U missed measured ones by 0.5 eV on average, and was about as often too wide as too narrow.", "r²SCAN+U can choose the wrong magnetic order, or give one to a crystal that really has none."], "caution": "The crystal's structure or ground state is in some doubt; see the notes after the results.", "structure": {"cell": {"a": 9.432, "b": 9.37, "c": 9.439, "alpha": 109.39, "beta": 105.69, "gamma": 108.76}, "sites": [["Co", "2i", 0.087, 0.2954, 0.1955], ["Co", "2i", 0.2534, 0.7795, 0.7298], ["P", "2i", -0.0042, 0.6096, 0.35], ["P", "2i", 0.0698, 0.8183, 0.1862], ["P", "2i", 0.1868, 0.0937, 0.9336], ["P", "2i", 0.2991, 0.4462, 0.5916], ["P", "2i", 0.4146, 0.6423, 0.286], ["P", "2i", 0.4933, 0.8347, 0.0904], ["O", "2i", 0.0231, 0.6464, 0.208], ["O", "2i", 0.0304, 0.5704, 0.6916], ["O", "2i", 0.063, 0.7553, 1.0126], ["O", "2i", 0.1016, 0.1688, 0.8307], ["O", "2i", 0.1267, 0.9069, 0.8222], ["O", "2i", 0.1274, 0.7445, 0.5172], ["O", "2i", 0.1721, 0.3811, 0.6665], ["O", "2i", 0.1644, 0.1327, 0.09], ["O", "2i", 0.2126, 0.9649, 0.3263], ["O", "2i", 0.2219, 0.3327, 0.4082], ["O", "2i", 0.2556, 0.4803, 0.1916], ["O", "2i", 0.348, 0.6302, 0.6428], ["O", "2i", 0.3491, 0.7958, 0.9418], ["O", "2i", 0.3744, 0.1973, 0.9757], ["O", "2i", 0.4381, 0.6891, 0.1384], ["O", "2i", 0.4431, 0.4221, 0.6865], ["O", "2i", 0.4281, 0.9907, 0.7703], ["O", "2i", 0.4435, 0.7852, 0.431]], "relaxed_in": "r²SCAN+U (U = 2.3 eV on Co)", "starting_structure": "a calculated one from the Materials Project"}, "values": {"mean_charges_e": {"Co": 1.9, "P": 3.88, "O": -1.5}, "charges_of_unlike_sites_e": {"P1": 3.9, "P2": 3.83, "P3": 3.89, "P4": 3.9, "P5": 3.83, "P6": 3.9, "O1": -1.59, "O2": -1.5, "O3": -1.41, "O4": -1.59, "O5": -1.49, "O6": -1.44, "O7": -1.59, "O8": -1.47, "O9": -1.45, "O10": -1.45, "O11": -1.48, "O12": -1.46, "O13": -1.45, "O14": -1.6, "O15": -1.59, "O16": -1.61, "O17": -1.44, "O18": -1.46}, "mean_basin_volumes_Å3": {"Co": 7.7, "P": 2.9, "O": 16.0}}, "ground_state": {"method": "r²SCAN+U", "program": "our DFT code", "energy_above_hull_meV_per_atom": 65, "magnetic_order": "antiferromagnetic", "kind_of_order_is_decided_in_this_method": false}, "notes_on_the_results": {"notes": ["The basins leave out 5% of the cell, where the density is under 0.001 electrons per bohr³.", "The remaining notes are on the crystal's structure and ground state.", "The crystal's relaxation moved far from the starting structure.", "The crystal lies 65 meV per atom above another structure of this formula, one from the Materials Project in space group Pbcm."]}, "run_times": {"this_property": ["Our DFT code, r²SCAN+U single point with Bader charges (104 atoms, 32 k-points, spin-polarised): 7.3 min on 32 vCPUs (Intel Xeon)."]}}